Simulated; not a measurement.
{"series": "Responses to fields and strains: Ga0.75Sc0.25N with n Y on cation sites, in a cell of 48 formula units, stress-free", "what_changes": "the number n", "about": "These values are gathered from the members' own records, and the series may have further members that aren't given here. A pair of members is compared in the methods that have both. The methods disagree on it if two put it in opposite orders, each by more than any stated margin, and it's otherwise too close to tell if one is within that margin. Signs are counted likewise. A percentage is null where the mean size is within the margin. Agreement between methods doesn't show that they're right.", "quantities": [{"quantity": "the wurtzite phase's static permittivity along c", "methods_and_checks": ["DFT, for one domain at 0 K, from structures that the learned potential PET-MAD proposed. Each functional has its own relaxations. Against measurements, the static permittivity of stress-free cells in r²SCAN+rVV10 had errors of +0 to +1% (2 values) in GaN."], "members": [{"member": "n = 0 (Ga36Sc12N48)", "r²SCAN+rVV10": 12.5, "r²SCAN": 12.57, "PBEsol": 13.21, "LDA": 12.82, "HSE06": 12.13}, {"member": "n = 1 (Ga35Sc12YN48)", "r²SCAN+rVV10": 12.79, "r²SCAN": 12.85, "PBEsol": 13.52, "LDA": 13.15, "HSE06": 12.39}, {"member": "n = 2 (Ga34Sc12Y2N48)", "r²SCAN+rVV10": 13.1, "r²SCAN": 13.15, "PBEsol": 13.86, "LDA": 13.51, "HSE06": 12.68}, {"member": "n = 4 (Ga32Sc12Y4N48)", "r²SCAN+rVV10": 13.98, "r²SCAN": 14.02, "PBEsol": 14.82, "LDA": 14.46, "HSE06": 13.51}, {"member": "n = 6 (Ga30Sc12Y6N48)", "r²SCAN+rVV10": 15.09, "r²SCAN": 15.09, "PBEsol": 16.03, "LDA": 15.69, "HSE06": 14.53}, {"member": "n = 8 (Ga28Sc12Y8N48)", "r²SCAN+rVV10": 15.5, "r²SCAN": 15.51, "PBEsol": 16.47, "LDA": 16.11, "HSE06": 14.97}], "agreement": {"margin": 0.05, "all methods": {"on_each_member's_sign": {"agree": 6, "disagree": 0}, "on_each_pair's_order": {"agree": 15, "disagree": 0}}, "r²SCAN against r²SCAN+rVV10": {"on_each_member's_sign": {"agree": 6, "disagree": 0}, "on_each_pair's_order": {"agree": 15, "disagree": 0}, "mean_difference": 0.0383, "mean_absolute_difference_as_percent_of_the_mean_size": 0.3, "mean_absolute_difference_in_changes_between_members_as_percent_of_their_mean_size": 2.2}, "PBEsol against r²SCAN+rVV10": {"on_each_member's_sign": {"agree": 6, "disagree": 0}, "on_each_pair's_order": {"agree": 15, "disagree": 0}, "mean_difference": 0.825, "mean_absolute_difference_as_percent_of_the_mean_size": 6.0, "mean_absolute_difference_in_changes_between_members_as_percent_of_their_mean_size": 8.8}, "LDA against r²SCAN+rVV10": {"on_each_member's_sign": {"agree": 6, "disagree": 0}, "on_each_pair's_order": {"agree": 15, "disagree": 0}, "mean_difference": 0.463, "mean_absolute_difference_as_percent_of_the_mean_size": 3.4, "mean_absolute_difference_in_changes_between_members_as_percent_of_their_mean_size": 9.8}, "HSE06 against r²SCAN+rVV10": {"on_each_member's_sign": {"agree": 6, "disagree": 0}, "on_each_pair's_order": {"agree": 15, "disagree": 0}, "mean_difference": -0.458, "mean_absolute_difference_as_percent_of_the_mean_size": 3.3, "mean_absolute_difference_in_changes_between_members_as_percent_of_their_mean_size": 6.1}}}, {"quantity": "the wurtzite phase's e33, in C/m²", "methods_and_checks": ["DFT, for one domain at 0 K, from structures that the learned potential PET-MAD proposed. Each functional has its own relaxations. This quantity wasn't checked against measurements in GaN."], "members": [{"member": "n = 0 (Ga36Sc12N48)", "r²SCAN+rVV10": 1.52, "r²SCAN": 1.43, "PBEsol": 1.48, "LDA": 1.58, "HSE06": 1.45}, {"member": "n = 1 (Ga35Sc12YN48)", "r²SCAN+rVV10": 1.6, "r²SCAN": 1.51, "PBEsol": 1.56, "LDA": 1.67, "HSE06": 1.53}, {"member": "n = 2 (Ga34Sc12Y2N48)", "r²SCAN+rVV10": 1.71, "r²SCAN": 1.62, "PBEsol": 1.69, "LDA": 1.81, "HSE06": 1.64}, {"member": "n = 4 (Ga32Sc12Y4N48)", "r²SCAN+rVV10": 1.94, "r²SCAN": 1.84, "PBEsol": 1.95, "LDA": 2.07, "HSE06": 1.87}, {"member": "n = 6 (Ga30Sc12Y6N48)", "r²SCAN+rVV10": 2.24, "r²SCAN": 2.12, "PBEsol": 2.27, "LDA": 2.41, "HSE06": 2.15}, {"member": "n = 8 (Ga28Sc12Y8N48)", "r²SCAN+rVV10": 2.3, "r²SCAN": 2.19, "PBEsol": 2.34, "LDA": 2.46, "HSE06": 2.23}], "agreement": {"margin": 0.015, "all methods": {"on_each_member's_sign": {"agree": 6, "disagree": 0}, "on_each_pair's_order": {"agree": 15, "disagree": 0}}, "r²SCAN against r²SCAN+rVV10": {"on_each_member's_sign": {"agree": 6, "disagree": 0}, "on_each_pair's_order": {"agree": 15, "disagree": 0}, "mean_difference": -0.1, "mean_absolute_difference_as_percent_of_the_mean_size": 5.3, "mean_absolute_difference_in_changes_between_members_as_percent_of_their_mean_size": 3.6}, "PBEsol against r²SCAN+rVV10": {"on_each_member's_sign": {"agree": 6, "disagree": 0}, "on_each_pair's_order": {"agree": 15, "disagree": 0}, "mean_difference": -0.00333, "mean_absolute_difference_as_percent_of_the_mean_size": 1.6, "mean_absolute_difference_in_changes_between_members_as_percent_of_their_mean_size": 10.6}, "LDA against r²SCAN+rVV10": {"on_each_member's_sign": {"agree": 6, "disagree": 0}, "on_each_pair's_order": {"agree": 15, "disagree": 0}, "mean_difference": 0.115, "mean_absolute_difference_as_percent_of_the_mean_size": 6.1, "mean_absolute_difference_in_changes_between_members_as_percent_of_their_mean_size": 14.0}, "HSE06 against r²SCAN+rVV10": {"on_each_member's_sign": {"agree": 6, "disagree": 0}, "on_each_pair's_order": {"agree": 15, "disagree": 0}, "mean_difference": -0.0733, "mean_absolute_difference_as_percent_of_the_mean_size": 3.9, "mean_absolute_difference_in_changes_between_members_as_percent_of_their_mean_size": 1.7}}}, {"quantity": "the wurtzite phase's d33 with its plane clamped, in pm/V", "methods_and_checks": ["DFT, for one domain at 0 K, from structures that the learned potential PET-MAD proposed. Each functional has its own relaxations. This quantity wasn't checked against measurements in GaN."], "members": [{"member": "n = 0 (Ga36Sc12N48)", "r²SCAN+rVV10": 5.64, "r²SCAN": 5.3, "PBEsol": 5.78, "LDA": 5.87, "HSE06": 5.33}, {"member": "n = 1 (Ga35Sc12YN48)", "r²SCAN+rVV10": 6.18, "r²SCAN": 5.82, "PBEsol": 6.39, "LDA": 6.49, "HSE06": 5.84}, {"member": "n = 2 (Ga34Sc12Y2N48)", "r²SCAN+rVV10": 6.97, "r²SCAN": 6.56, "PBEsol": 7.29, "LDA": 7.42, "HSE06": 6.57}, {"member": "n = 4 (Ga32Sc12Y4N48)", "r²SCAN+rVV10": 8.62, "r²SCAN": 8.19, "PBEsol": 9.25, "LDA": 9.32, "HSE06": 8.23}, {"member": "n = 6 (Ga30Sc12Y6N48)", "r²SCAN+rVV10": 11.24, "r²SCAN": 10.63, "PBEsol": 12.23, "LDA": 12.37, "HSE06": 10.7}, {"member": "n = 8 (Ga28Sc12Y8N48)", "r²SCAN+rVV10": 12.22, "r²SCAN": 11.65, "PBEsol": 13.39, "LDA": 13.39, "HSE06": 11.84}], "agreement": {"margin": 0.05, "all methods": {"on_each_member's_sign": {"agree": 6, "disagree": 0}, "on_each_pair's_order": {"agree": 15, "disagree": 0}}, "r²SCAN against r²SCAN+rVV10": {"on_each_member's_sign": {"agree": 6, "disagree": 0}, "on_each_pair's_order": {"agree": 15, "disagree": 0}, "mean_difference": -0.453, "mean_absolute_difference_as_percent_of_the_mean_size": 5.3, "mean_absolute_difference_in_changes_between_members_as_percent_of_their_mean_size": 4.0}, "PBEsol against r²SCAN+rVV10": {"on_each_member's_sign": {"agree": 6, "disagree": 0}, "on_each_pair's_order": {"agree": 15, "disagree": 0}, "mean_difference": 0.577, "mean_absolute_difference_as_percent_of_the_mean_size": 6.8, "mean_absolute_difference_in_changes_between_members_as_percent_of_their_mean_size": 15.7}, "LDA against r²SCAN+rVV10": {"on_each_member's_sign": {"agree": 6, "disagree": 0}, "on_each_pair's_order": {"agree": 15, "disagree": 0}, "mean_difference": 0.665, "mean_absolute_difference_as_percent_of_the_mean_size": 7.8, "mean_absolute_difference_in_changes_between_members_as_percent_of_their_mean_size": 14.9}, "HSE06 against r²SCAN+rVV10": {"on_each_member's_sign": {"agree": 6, "disagree": 0}, "on_each_pair's_order": {"agree": 15, "disagree": 0}, "mean_difference": -0.393, "mean_absolute_difference_as_percent_of_the_mean_size": 4.6, "mean_absolute_difference_in_changes_between_members_as_percent_of_their_mean_size": 2.7}}}, {"quantity": "the wurtzite phase's thickness coupling kt², in %", "methods_and_checks": ["DFT, for one domain at 0 K, from structures that the learned potential PET-MAD proposed. Each functional has its own relaxations. This quantity wasn't checked against measurements in GaN."], "members": [{"member": "n = 0 (Ga36Sc12N48)", "r²SCAN+rVV10": 7.2, "r²SCAN": 6.4, "PBEsol": 6.8, "LDA": 7.5, "HSE06": 6.7}, {"member": "n = 1 (Ga35Sc12YN48)", "r²SCAN+rVV10": 8.0, "r²SCAN": 7.2, "PBEsol": 7.7, "LDA": 8.5, "HSE06": 7.5}, {"member": "n = 2 (Ga34Sc12Y2N48)", "r²SCAN+rVV10": 9.3, "r²SCAN": 8.3, "PBEsol": 9.1, "LDA": 10.1, "HSE06": 8.8}, {"member": "n = 4 (Ga32Sc12Y4N48)", "r²SCAN+rVV10": 11.9, "r²SCAN": 10.8, "PBEsol": 12.1, "LDA": 13.1, "HSE06": 11.4}, {"member": "n = 6 (Ga30Sc12Y6N48)", "r²SCAN+rVV10": 15.8, "r²SCAN": 14.4, "PBEsol": 16.4, "LDA": 17.7, "HSE06": 15.2}, {"member": "n = 8 (Ga28Sc12Y8N48)", "r²SCAN+rVV10": 17.0, "r²SCAN": 15.7, "PBEsol": 17.7, "LDA": 18.8, "HSE06": 16.6}], "agreement": {"margin": 0.15, "all methods": {"on_each_member's_sign": {"agree": 6, "disagree": 0}, "on_each_pair's_order": {"agree": 15, "disagree": 0}}, "r²SCAN against r²SCAN+rVV10": {"on_each_member's_sign": {"agree": 6, "disagree": 0}, "on_each_pair's_order": {"agree": 15, "disagree": 0}, "mean_difference": -1.07, "mean_absolute_difference_as_percent_of_the_mean_size": 9.2, "mean_absolute_difference_in_changes_between_members_as_percent_of_their_mean_size": 6.1}, "PBEsol against r²SCAN+rVV10": {"on_each_member's_sign": {"agree": 6, "disagree": 0}, "on_each_pair's_order": {"agree": 15, "disagree": 0}, "mean_difference": 0.1, "mean_absolute_difference_as_percent_of_the_mean_size": 3.5, "mean_absolute_difference_in_changes_between_members_as_percent_of_their_mean_size": 11.5}, "LDA against r²SCAN+rVV10": {"on_each_member's_sign": {"agree": 6, "disagree": 0}, "on_each_pair's_order": {"agree": 15, "disagree": 0}, "mean_difference": 1.08, "mean_absolute_difference_as_percent_of_the_mean_size": 9.4, "mean_absolute_difference_in_changes_between_members_as_percent_of_their_mean_size": 16.4}, "HSE06 against r²SCAN+rVV10": {"on_each_member's_sign": {"agree": 6, "disagree": 0}, "on_each_pair's_order": {"agree": 15, "disagree": 0}, "mean_difference": -0.5, "mean_absolute_difference_as_percent_of_the_mean_size": 4.3, "mean_absolute_difference_in_changes_between_members_as_percent_of_their_mean_size": 1.3}}}, {"quantity": "the wurtzite phase's C33, in GPa", "methods_and_checks": ["DFT, for one domain at 0 K, from structures that the learned potential PET-MAD proposed. Each functional has its own relaxations. Against measurements, the stiffness of stress-free cells in r²SCAN+rVV10 had errors of −2 to +5% (5 values) in GaN."], "members": [{"member": "n = 0 (Ga36Sc12N48)", "r²SCAN+rVV10": 269.0, "r²SCAN": 270.0, "PBEsol": 256.0, "LDA": 269.0, "HSE06": 273.0}, {"member": "n = 1 (Ga35Sc12YN48)", "r²SCAN+rVV10": 259.0, "r²SCAN": 259.0, "PBEsol": 245.0, "LDA": 257.0, "HSE06": 262.0}, {"member": "n = 2 (Ga34Sc12Y2N48)", "r²SCAN+rVV10": 246.0, "r²SCAN": 246.0, "PBEsol": 232.0, "LDA": 243.0, "HSE06": 249.0}, {"member": "n = 4 (Ga32Sc12Y4N48)", "r²SCAN+rVV10": 225.0, "r²SCAN": 225.0, "PBEsol": 211.0, "LDA": 222.0, "HSE06": 227.0}, {"member": "n = 6 (Ga30Sc12Y6N48)", "r²SCAN+rVV10": 199.0, "r²SCAN": 200.0, "PBEsol": 186.0, "LDA": 195.0, "HSE06": 201.0}, {"member": "n = 8 (Ga28Sc12Y8N48)", "r²SCAN+rVV10": 188.0, "r²SCAN": 188.0, "PBEsol": 175.0, "LDA": 184.0, "HSE06": 188.0}], "agreement": {"margin": 1.5, "all methods": {"on_each_member's_sign": {"agree": 6, "disagree": 0}, "on_each_pair's_order": {"agree": 15, "disagree": 0}}, "r²SCAN against r²SCAN+rVV10": {"on_each_member's_sign": {"agree": 6, "disagree": 0}, "on_each_pair's_order": {"agree": 15, "disagree": 0}, "mean_difference": 0.333, "mean_absolute_difference_as_percent_of_the_mean_size": 0.1, "mean_absolute_difference_in_changes_between_members_as_percent_of_their_mean_size": 1.3}, "PBEsol against r²SCAN+rVV10": {"on_each_member's_sign": {"agree": 6, "disagree": 0}, "on_each_pair's_order": {"agree": 15, "disagree": 0}, "mean_difference": -13.5, "mean_absolute_difference_as_percent_of_the_mean_size": 5.8, "mean_absolute_difference_in_changes_between_members_as_percent_of_their_mean_size": 1.5}, "LDA against r²SCAN+rVV10": {"on_each_member's_sign": {"agree": 6, "disagree": 0}, "on_each_pair's_order": {"agree": 15, "disagree": 0}, "mean_difference": -2.67, "mean_absolute_difference_as_percent_of_the_mean_size": 1.2, "mean_absolute_difference_in_changes_between_members_as_percent_of_their_mean_size": 4.3}, "HSE06 against r²SCAN+rVV10": {"on_each_member's_sign": {"agree": 6, "disagree": 0}, "on_each_pair's_order": {"agree": 15, "disagree": 0}, "mean_difference": 2.33, "mean_absolute_difference_as_percent_of_the_mean_size": 1.0, "mean_absolute_difference_in_changes_between_members_as_percent_of_their_mean_size": 4.0}}}]}